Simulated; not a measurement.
{"material": "amorphous Si₁O₁.₄₅N₀.₃₆ on Si", "family": "amorphous insulators on silicon, germanium and other cubic channels", "design": {"channel": "Si", "host": "Si", "guest": null, "share": 0.3, "nitrogen": 0.2}, "what": "one periodic stack of amorphous Si₁O₁.₄₅N₀.₃₆ and Si(001), with two interfaces", "formula": "N20O80Si135", "method": "A stack is periodic, with two abrupt interfaces on Si(001), and has no native oxide, interlayer, hydrogen or fixed charge. The insulator has just enough extra anions to take the electrons of the faces' cut bonds. The insulator was melted and quenched between the faces by the learned potential PET-MAD, with every mass set to 25 u, under restraints that keep the channel whole, its back bonds free of anions, the anions apart and the film unpolarised. Then r²SCAN relaxed it for up to about eight steps at one k-point, with the channel's inner planes held, and lined up the two sides by the potentials at their atoms. The insulator's edges are medians over 6 cells of the glass alone, which PET-MAD quenched and r²SCAN relaxed. They are from PBE0 with 1/ε∞ of exact exchange, in one snapshot of PET-MAD's zero-point and 300 K vibrations. The channel's edges are HSE06's at r²SCAN's lattice, with the valence edge raised as spin–orbit coupling raises r²SCAN's. The code is our DFT code, but for the channel's lattice and spin–orbit shift and the glass's ε∞, which are VASP's.", "check_against_measurements": {"summary": "This method failed its check, against internal photoemission from one group on 12 channels and photoemission from seven groups on silicon. Between channels, a change in the insulator's conduction edge over the channel's valence edge was 0.68 eV off (root mean square), where 0.5 was allowed and predicting no change gives 0.70. A change of insulator was 0.69 eV off for electrons, against 0.64, and 0.87 for holes, against 0.92. Without silica, both were about twice as far off as predicting no change. Against internal photoemission, the conduction edges of insulators other than silica lay 0.5 eV too low on silicon, on average, and 0.5 eV too high on germanium. Barriers for holes were 0.7 eV too high on average, and Al₂O₃'s and HfO₂'s on silicon 0.9 to 2.3 eV too high. Nine of the alloy channels weren't compared, SiGe among them. The channel's gap, which the barrier for electrons subtracts, is unchecked, as are the density, the permittivity and the bonds.", "properties": {}}, "caveats": ["The potential feels no long-range field, and it sets where the ions near the interface end up, and so the interface's dipole. Melting eight pairs again in r²SCAN moved their mean barriers by up to 0.7 eV, and the standard errors leave that out.", "A stack has a gap if r²SCAN gives it over 0.3 eV at its one k-point. The others are averaged in, and the mean is unsound if they are the majority.", "By our own rule, a cell is partly crystallised if its cations' strongest Bragg peak is over half a perfect crystal's. Glassy ones have 0.15 to 0.4 of it, and some lie between.", "The hybrid's gaps of these glasses can miss those of real films by about 2 eV either way. Silica's is 9.9 eV against a measured 8.9 (Afanas'ev and Stesmans, 2000)."], "against_photoemission": "This very pair wasn't compared. In the check's SiO₂ on Si, the insulator's conduction edge over the channel's valence edge is 0.11 eV below the median of 3 series of measurements (whose values span 0.2 eV), and the barrier for holes is 1.13 eV above the median of 5 series of measurements (whose values span 0.5 eV). Nitrogen moves the valence edge, and this design may miss by another amount.", "this_stack": {"electron_barrier_ev": 3.047, "hole_barrier_ev": 3.239, "r2scan_gap_at_one_k_point_ev": 0.969}, "mean_of_all_stacks": {"electron_barrier_ev": null, "hole_barrier_ev": null, "percent_with_a_gap": 30.0}, "partly_crystallised": false, "strongest_bragg_peak_of_the_cations": 0.219, "mean_atom_of_the_channel_faces": {"bonds_to_insulator_anions": 2.0, "bonds_to_insulator_cations": 0.062, "bonds_along_the_face": 0.0, "share_with_under_four_bonds": 0.062}, "largest_force_left_ev_angstrom": 0.06, "quench_ps": 13.8, "structure_from_learned_potential": {"lattice_angstrom": [[10.88, 0.0, 0.0], [0.0, 10.88, 0.0], [0.0, 0.0, 32.72]], "sites_fractional": [["Si", 0.0049, 0.0029, 0.4213], ["Si", 0.2057, 0.2173, 0.4122], ["Si", 0.0468, 0.5333, 0.408], ["Si", 0.2348, 0.7631, 0.418], ["Si", 0.5105, 0.9654, 0.4065], ["Si", 0.7287, 0.2609, 0.425], ["Si", 0.4735, 0.5165, 0.4206], ["Si", 0.7628, 0.7171, 0.4186], ["Si", 0.1231, 0.3683, 0.3696], ["Si", 0.372, 0.1144, 0.377], ["Si", 0.1147, 0.8797, 0.3736], ["Si", 0.3661, 0.6399, 0.375], ["Si", 0.6113, 0.3848, 0.3798], ["Si", 0.8552, 0.1209, 0.3827], ["Si", 0.636, 0.84, 0.3702], ["Si", 0.8907, 0.6275, 0.3706], ["Si", 0.9852, 0.2417, 0.3342], ["Si", 0.2472, 0.9993, 0.3327], ["Si", 0.0041, 0.7547, 0.3298], ["Si", 0.2511, 0.5027, 0.3325], ["Si", 0.4962, 0.2501, 0.3358], ["Si", 0.7491, 0.9938, 0.3346], ["Si", 0.4951, 0.742, 0.33], ["Si", 0.7484, 0.4982, 0.335], ["Si", 0.125, 0.125, 0.2909], ["Si", 0.375, 0.375, 0.2909], ["Si", 0.125, 0.625, 0.2909], ["Si", 0.375, 0.875, 0.2909], ["Si", 0.625, 0.125, 0.2909], ["Si", 0.875, 0.375, 0.2909], ["Si", 0.625, 0.625, 0.2909], ["Si", 0.875, 0.875, 0.2909], ["Si", 0.0, 0.0, 0.2494], ["Si", 0.25, 0.25, 0.2494], ["Si", 0.0, 0.5, 0.2494], ["Si", 0.25, 0.75, 0.2494], ["Si", 0.5, 0.0, 0.2494], ["Si", 0.75, 0.25, 0.2494], ["Si", 0.5, 0.5, 0.2494], ["Si", 0.75, 0.75, 0.2494], ["Si", 0.125, 0.375, 0.2078], ["Si", 0.375, 0.125, 0.2078], ["Si", 0.125, 0.875, 0.2078], ["Si", 0.375, 0.625, 0.2078], ["Si", 0.625, 0.375, 0.2078], ["Si", 0.875, 0.125, 0.2078], ["Si", 0.625, 0.875, 0.2078], ["Si", 0.875, 0.625, 0.2078], ["Si", 0.0, 0.25, 0.1663], ["Si", 0.25, 0.0, 0.1663], ["Si", 0.0, 0.75, 0.1663], ["Si", 0.25, 0.5, 0.1663], ["Si", 0.5, 0.25, 0.1663], ["Si", 0.75, 0.0, 0.1663], ["Si", 0.5, 0.75, 0.1663], ["Si", 0.75, 0.5, 0.1663], ["Si", 0.125, 0.125, 0.1247], ["Si", 0.375, 0.375, 0.1247], ["Si", 0.125, 0.625, 0.1247], ["Si", 0.375, 0.875, 0.1247], ["Si", 0.625, 0.125, 0.1247], ["Si", 0.875, 0.375, 0.1247], ["Si", 0.625, 0.625, 0.1247], ["Si", 0.875, 0.875, 0.1247], ["Si", 0.9961, 0.0043, 0.0818], ["Si", 0.248, 0.251, 0.0864], ["Si", 0.0058, 0.496, 0.0802], ["Si", 0.251, 0.7515, 0.0805], ["Si", 0.5056, 0.9927, 0.0857], ["Si", 0.7581, 0.2515, 0.081], ["Si", 0.5055, 0.5013, 0.0833], ["Si", 0.7498, 0.7533, 0.0826], ["Si", 0.1298, 0.3556, 0.0398], ["Si", 0.3865, 0.1308, 0.0514], ["Si", 0.1307, 0.8916, 0.0399], ["Si", 0.3838, 0.622, 0.04], ["Si", 0.6456, 0.3927, 0.0409], ["Si", 0.8962, 0.1439, 0.0355], ["Si", 0.6247, 0.8792, 0.0394], ["Si", 0.8834, 0.638, 0.0414], ["Si", 0.0646, 0.2037, 0.9784], ["Si", 0.2631, 0.034, 0.0046], ["Si", 0.9904, 0.7796, 0.9999], ["Si", 0.294, 0.4528, 0.005], ["Si", 0.5099, 0.2575, 0.0122], ["Si", 0.7136, 0.0582, 0.0111], ["Si", 0.5245, 0.7309, 0.9969], ["Si", 0.7486, 0.5415, 0.9955], ["N", 0.0942, 0.1665, 0.6919], ["Si", 0.0671, 0.909, 0.7939], ["Si", 0.3159, 0.7409, 0.8068], ["O", 0.4535, 0.1846, 0.9227], ["Si", 0.1135, 0.5984, 0.4818], ["Si", 0.7797, 0.5806, 0.9031], ["Si", 0.3905, 0.3976, 0.6406], ["N", 0.9998, 0.8399, 0.5958], ["N", 0.849, 0.6834, 0.8782], ["N", 0.1897, 0.957, 0.6119], ["N", 0.1215, 0.5451, 0.8975], ["N", 0.4063, 0.1076, 0.8482], ["Si", 0.614, 0.0878, 0.4772], ["O", 0.5139, 0.7299, 0.6049], ["O", 0.3338, 0.14, 0.5726], ["O", 0.1904, 0.2964, 0.4539], ["Si", 0.399, 0.8921, 0.4868], ["Si", 0.2991, 0.9332, 0.7463], ["Si", 0.9072, 0.969, 0.9356], ["O", 0.4596, 0.4981, 0.6678], ["O", 0.7259, 0.3497, 0.827], ["Si", 0.6897, 0.9902, 0.8804], ["Si", 0.5076, 0.1996, 0.8755], ["Si", 0.0382, 0.9698, 0.6249], ["O", 0.4682, 0.1437, 0.7112], ["O", 0.6334, 0.6336, 0.9868], ["Si", 0.8419, 0.4817, 0.4664], ["Si", 0.4207, 0.9558, 0.8619], ["Si", 0.0802, 0.0179, 0.7078], ["Si", 0.1712, 0.348, 0.7824], ["O", 0.8517, 0.2121, 0.671], ["N", 0.1512, 0.6325, 0.4313], ["O", 0.2182, 0.6935, 0.8417], ["O", 0.1633, 0.9226, 0.5339], ["O", 0.2075, 0.8425, 0.7791], ["O", 0.4611, 0.2695, 0.64], ["Si", 0.6293, 0.7508, 0.6382], ["O", 0.5197, 0.6183, 0.4548], ["O", 0.6567, 0.2312, 0.4696], ["O", 0.7462, 0.8102, 0.613], ["O", 0.9681, 0.8957, 0.8972], ["N", 0.3971, 0.3374, 0.9838], ["Si", 0.5338, 0.6145, 0.7702], ["Si", 0.9742, 0.2306, 0.9097], ["O", 0.4046, 0.4412, 0.5933], ["O", 0.757, 0.5844, 0.4444], ["O", 0.471, 0.509, 0.5233], ["N", 0.0404, 0.3273, 0.9442], ["N", 0.4432, 0.7693, 0.5198], ["Si", 0.0249, 0.1566, 0.8259], ["O", 0.5095, 0.3429, 0.8597], ["O", 0.5302, 0.2709, 0.5494], ["O", 0.759, 0.9866, 0.9254], ["Si", 0.1471, 0.32, 0.6885], ["Si", 0.568, 0.8531, 0.727], ["Si", 0.3825, 0.1607, 0.7995], ["O", 0.6661, 0.5038, 0.886], ["O", 0.3864, 0.4211, 0.4459], ["O", 0.5571, 0.9252, 0.8799], ["O", 0.907, 0.8875, 0.9776], ["O", 0.0896, 0.0219, 0.8247], ["O", 0.8187, 0.4714, 0.5144], ["O", 0.3345, 0.2838, 0.512], ["O", 0.6386, 0.1378, 0.6573], ["Si", 0.5991, 0.5077, 0.6845], ["Si", 0.745, 0.5563, 0.5475], ["Si", 0.4178, 0.1797, 0.5337], ["O", 0.3059, 0.2851, 0.7932], ["Si", 0.8584, 0.7836, 0.5797], ["N", 0.1385, 0.4612, 0.8136], ["O", 0.525, 0.1773, 0.7851], ["N", 0.2515, 0.8559, 0.4636], ["O", 0.2064, 0.4931, 0.4992], ["Si", 0.3547, 0.8468, 0.9412], ["O", 0.5955, 0.8364, 0.678], ["O", 0.2462, 0.749, 0.937], ["O", 0.9908, 0.1117, 0.6157], ["O", 0.6112, 0.152, 0.992], ["O", 0.1129, 0.1063, 0.4231], ["O", 0.8744, 0.1521, 0.8257], ["N", 0.2154, 0.5111, 0.9643], ["Si", 0.5824, 0.1259, 0.7434], ["O", 0.6636, 0.6191, 0.6589], ["O", 0.0343, 0.6899, 0.9626], ["O", 0.4027, 0.04, 0.6447], ["O", 0.8367, 0.8489, 0.5354], ["O", 0.3481, 0.9329, 0.981], ["O", 0.8451, 0.2828, 0.8925], ["O", 0.2612, 0.367, 0.6611], ["Si", 0.1551, 0.6363, 0.9407], ["O", 0.7849, 0.8168, 0.4543], ["Si", 0.5147, 0.4176, 0.5606], ["O", 0.2155, 0.9559, 0.7075], ["O", 0.4759, 0.874, 0.4449], ["O", 0.5886, 0.544, 0.8113], ["Si", 0.8378, 0.9066, 0.4901], ["O", 0.7367, 0.0177, 0.4939], ["O", 0.0626, 0.2124, 0.8701], ["O", 0.8362, 0.3558, 0.4412], ["N", 0.0702, 0.7145, 0.5093], ["O", 0.2664, 0.3258, 0.9115], ["O", 0.6519, 0.4683, 0.5734], ["O", 0.6076, 0.0581, 0.4282], ["Si", 0.334, 0.2427, 0.9463], ["O", 0.7794, 0.9141, 0.85], ["Si", 0.1575, 0.5598, 0.8478], ["Si", 0.9871, 0.2076, 0.6543], ["O", 0.0005, 0.949, 0.6727], ["Si", 0.1525, 0.8422, 0.5765], ["O", 0.6601, 0.652, 0.5216], ["O", 0.9916, 0.5115, 0.4594], ["O", 0.845, 0.6341, 0.5731], ["O", 0.9809, 0.8129, 0.8186], ["O", 0.1635, 0.3791, 0.7333], ["Si", 0.6168, 0.4389, 0.8437], ["N", 0.9728, 0.1096, 0.9434], ["O", 0.4193, 0.8656, 0.7319], ["O", 0.6239, 0.9826, 0.7436], ["Si", 0.1124, 0.8545, 0.4927], ["O", 0.0719, 0.2353, 0.788], ["O", 0.0202, 0.971, 0.7515], ["O", 0.4134, 0.928, 0.5773], ["N", 0.6564, 0.1415, 0.8689], ["O", 0.3153, 0.054, 0.7733], ["O", 0.5823, 0.5245, 0.7331], ["O", 0.0364, 0.3497, 0.6546], ["N", 0.9866, 0.9394, 0.4708], ["Si", 0.1575, 0.4167, 0.9269], ["Si", 0.7747, 0.2312, 0.8516], ["Si", 0.4111, 0.7819, 0.5724], ["O", 0.4806, 0.7717, 0.9508], ["O", 0.3907, 0.8577, 0.8265], ["Si", 0.5212, 0.6385, 0.504], ["O", 0.6964, 0.2121, 0.7311], ["O", 0.6774, 0.3836, 0.6748], ["N", 0.4695, 0.0562, 0.5016], ["O", 0.61, 0.7426, 0.7568], ["N", 0.387, 0.6431, 0.7788], ["O", 0.3366, 0.9297, 0.9014], ["O", 0.8066, 0.5299, 0.9486], ["Si", 0.2844, 0.3798, 0.4795], ["Si", 0.7156, 0.2425, 0.6828], ["Si", 0.4906, 0.1439, 0.6623], ["O", 0.2661, 0.7405, 0.5799], ["Si", 0.8934, 0.8195, 0.8608], ["Si", 0.3273, 0.0216, 0.6027], ["N", 0.2187, 0.1491, 0.9701]]}, "structure_after_r2scan": {"lattice_angstrom": [[10.88, 0.0, 0.0], [0.0, 10.88, 0.0], [0.0, 0.0, 32.72]], "sites_fractional": [["Si", 0.0058, 0.0051, 0.4207], ["Si", 0.2035, 0.2185, 0.4114], ["Si", 0.0476, 0.5336, 0.4087], ["Si", 0.2341, 0.7641, 0.4171], ["Si", 0.5113, 0.9645, 0.4055], ["Si", 0.73, 0.2627, 0.4239], ["Si", 0.4739, 0.5154, 0.4197], ["Si", 0.7613, 0.717, 0.4184], ["Si", 0.1202, 0.3682, 0.369], ["Si", 0.3723, 0.1156, 0.3777], ["Si", 0.1137, 0.8811, 0.3733], ["Si", 0.3653, 0.6396, 0.375], ["Si", 0.6118, 0.386, 0.3794], ["Si", 0.8543, 0.1207, 0.3829], ["Si", 0.6353, 0.8373, 0.3693], ["Si", 0.8924, 0.6293, 0.3712], ["Si", 0.9838, 0.2407, 0.3338], ["Si", 0.2479, 0.0004, 0.3328], ["Si", 0.0046, 0.7552, 0.3295], ["Si", 0.2499, 0.502, 0.3323], ["Si", 0.4965, 0.25, 0.3355], ["Si", 0.7492, 0.9931, 0.3344], ["Si", 0.4937, 0.7404, 0.3294], ["Si", 0.7493, 0.4998, 0.3348], ["Si", 0.125, 0.125, 0.2909], ["Si", 0.375, 0.375, 0.2909], ["Si", 0.125, 0.625, 0.2909], ["Si", 0.375, 0.875, 0.2909], ["Si", 0.625, 0.125, 0.2909], ["Si", 0.875, 0.375, 0.2909], ["Si", 0.625, 0.625, 0.2909], ["Si", 0.875, 0.875, 0.2909], ["Si", 0.0, 0.0, 0.2494], ["Si", 0.25, 0.25, 0.2494], ["Si", 0.0, 0.5, 0.2494], ["Si", 0.25, 0.75, 0.2494], ["Si", 0.5, 0.0, 0.2494], ["Si", 0.75, 0.25, 0.2494], ["Si", 0.5, 0.5, 0.2494], ["Si", 0.75, 0.75, 0.2494], ["Si", 0.125, 0.375, 0.2078], ["Si", 0.375, 0.125, 0.2078], ["Si", 0.125, 0.875, 0.2078], ["Si", 0.375, 0.625, 0.2078], ["Si", 0.625, 0.375, 0.2078], ["Si", 0.875, 0.125, 0.2078], ["Si", 0.625, 0.875, 0.2078], ["Si", 0.875, 0.625, 0.2078], ["Si", 0.0, 0.25, 0.1663], ["Si", 0.25, 0.0, 0.1663], ["Si", 0.0, 0.75, 0.1663], ["Si", 0.25, 0.5, 0.1663], ["Si", 0.5, 0.25, 0.1663], ["Si", 0.75, 0.0, 0.1663], ["Si", 0.5, 0.75, 0.1663], ["Si", 0.75, 0.5, 0.1663], ["Si", 0.125, 0.125, 0.1247], ["Si", 0.375, 0.375, 0.1247], ["Si", 0.125, 0.625, 0.1247], ["Si", 0.375, 0.875, 0.1247], ["Si", 0.625, 0.125, 0.1247], ["Si", 0.875, 0.375, 0.1247], ["Si", 0.625, 0.625, 0.1247], ["Si", 0.875, 0.875, 0.1247], ["Si", 0.9945, 0.0034, 0.0821], ["Si", 0.2476, 0.2506, 0.0862], ["Si", 0.006, 0.4941, 0.0798], ["Si", 0.2503, 0.7517, 0.0803], ["Si", 0.5051, 0.9931, 0.0857], ["Si", 0.7564, 0.2521, 0.0815], ["Si", 0.5054, 0.502, 0.0832], ["Si", 0.7501, 0.7522, 0.0825], ["Si", 0.1319, 0.3547, 0.0382], ["Si", 0.3858, 0.1302, 0.0513], ["Si", 0.129, 0.892, 0.0397], ["Si", 0.3822, 0.6211, 0.0395], ["Si", 0.6446, 0.3923, 0.0408], ["Si", 0.8902, 0.1404, 0.0364], ["Si", 0.6217, 0.8755, 0.0393], ["Si", 0.8838, 0.636, 0.0409], ["Si", 0.0658, 0.2085, 0.9794], ["Si", 0.2628, 0.0339, 0.0043], ["Si", 0.9906, 0.7778, 0.9993], ["Si", 0.2956, 0.4517, 0.0038], ["Si", 0.5087, 0.2571, 0.0121], ["Si", 0.7075, 0.0563, 0.0128], ["Si", 0.5229, 0.7288, 0.9969], ["Si", 0.7464, 0.5409, 0.9958], ["N", 0.0865, 0.1591, 0.692], ["Si", 0.0653, 0.9054, 0.7937], ["Si", 0.3144, 0.7407, 0.8066], ["O", 0.4535, 0.1836, 0.9215], ["Si", 0.1157, 0.6003, 0.4827], ["Si", 0.7793, 0.5785, 0.9032], ["Si", 0.3909, 0.3855, 0.6378], ["N", 0.9967, 0.835, 0.5943], ["N", 0.8525, 0.6817, 0.8794], ["N", 0.1873, 0.9505, 0.6101], ["N", 0.1223, 0.5432, 0.8962], ["N", 0.4074, 0.1058, 0.8469], ["Si", 0.6151, 0.0865, 0.4762], ["O", 0.5104, 0.7244, 0.6029], ["O", 0.3304, 0.136, 0.5703], ["O", 0.1841, 0.3083, 0.4508], ["Si", 0.3983, 0.8916, 0.4851], ["Si", 0.2963, 0.9308, 0.7453], ["Si", 0.9074, 0.9698, 0.9359], ["O", 0.4543, 0.4912, 0.6644], ["O", 0.7291, 0.3484, 0.8265], ["Si", 0.6901, 0.9887, 0.8802], ["Si", 0.5083, 0.198, 0.8745], ["Si", 0.0369, 0.9633, 0.6237], ["O", 0.4695, 0.1471, 0.7084], ["O", 0.633, 0.6337, 0.9857], ["Si", 0.8423, 0.4807, 0.4663], ["Si", 0.421, 0.9549, 0.8617], ["Si", 0.0745, 0.0097, 0.7072], ["Si", 0.1732, 0.3447, 0.7814], ["O", 0.8501, 0.22, 0.6665], ["N", 0.1514, 0.6336, 0.432], ["O", 0.2158, 0.6928, 0.8409], ["O", 0.1607, 0.9264, 0.5328], ["O", 0.2067, 0.8411, 0.7788], ["O", 0.4745, 0.2654, 0.6347], ["Si", 0.6245, 0.7457, 0.6363], ["O", 0.5212, 0.6176, 0.4536], ["O", 0.6558, 0.2304, 0.4677], ["O", 0.742, 0.8058, 0.6115], ["O", 0.9681, 0.8976, 0.8971], ["N", 0.3983, 0.3367, 0.9828], ["Si", 0.5303, 0.6117, 0.7687], ["Si", 0.9748, 0.2278, 0.91], ["O", 0.3956, 0.432, 0.5905], ["O", 0.758, 0.5836, 0.4443], ["O", 0.4673, 0.508, 0.5217], ["N", 0.0409, 0.3273, 0.9434], ["N", 0.4417, 0.7683, 0.518], ["Si", 0.0254, 0.1547, 0.8258], ["O", 0.5112, 0.3408, 0.8583], ["O", 0.5251, 0.2692, 0.5457], ["O", 0.7594, 0.9871, 0.9251], ["Si", 0.1503, 0.3074, 0.688], ["Si", 0.5636, 0.8487, 0.7249], ["Si", 0.3836, 0.1576, 0.7981], ["O", 0.6661, 0.505, 0.8841], ["O", 0.3887, 0.4199, 0.4456], ["O", 0.5573, 0.9239, 0.8796], ["O", 0.9061, 0.8843, 0.9771], ["O", 0.0894, 0.0198, 0.8237], ["O", 0.8145, 0.4674, 0.5139], ["O", 0.3273, 0.2755, 0.5083], ["O", 0.641, 0.1292, 0.6561], ["Si", 0.592, 0.5032, 0.6826], ["Si", 0.7405, 0.5521, 0.547], ["Si", 0.4133, 0.176, 0.5312], ["O", 0.3078, 0.2829, 0.7924], ["Si", 0.8549, 0.779, 0.5786], ["N", 0.1403, 0.4609, 0.8115], ["O", 0.5252, 0.1733, 0.7828], ["N", 0.2503, 0.8579, 0.4624], ["O", 0.209, 0.4945, 0.4995], ["Si", 0.3534, 0.8454, 0.9408], ["O", 0.5884, 0.8313, 0.6758], ["O", 0.2454, 0.748, 0.9348], ["O", 0.9908, 0.106, 0.6149], ["O", 0.6078, 0.1496, 0.9921], ["O", 0.1157, 0.1061, 0.4257], ["O", 0.8751, 0.1497, 0.8252], ["N", 0.2172, 0.5103, 0.963], ["Si", 0.5822, 0.1229, 0.7409], ["O", 0.6582, 0.614, 0.6571], ["O", 0.0358, 0.6876, 0.9623], ["O", 0.3974, 0.0419, 0.643], ["O", 0.8344, 0.844, 0.5341], ["O", 0.3439, 0.9297, 0.9809], ["O", 0.8451, 0.278, 0.8925], ["O", 0.271, 0.3378, 0.6612], ["Si", 0.1557, 0.6345, 0.9396], ["O", 0.7766, 0.8174, 0.4542], ["Si", 0.5091, 0.4143, 0.5584], ["O", 0.2109, 0.9509, 0.7068], ["O", 0.4744, 0.8712, 0.443], ["O", 0.5886, 0.539, 0.8089], ["Si", 0.8357, 0.9056, 0.4894], ["O", 0.7377, 0.0191, 0.4941], ["O", 0.0627, 0.2087, 0.8701], ["O", 0.8388, 0.3549, 0.441], ["N", 0.0756, 0.7173, 0.5107], ["O", 0.2665, 0.3249, 0.9107], ["O", 0.6458, 0.464, 0.5725], ["O", 0.6127, 0.0515, 0.4277], ["Si", 0.334, 0.2415, 0.9454], ["O", 0.7793, 0.9111, 0.85], ["Si", 0.1559, 0.5584, 0.8464], ["Si", 0.9872, 0.2038, 0.6527], ["O", 0.9977, 0.9412, 0.6714], ["Si", 0.1481, 0.8366, 0.5735], ["O", 0.6575, 0.6494, 0.5214], ["O", 0.9918, 0.5133, 0.4604], ["O", 0.8414, 0.6292, 0.5725], ["O", 0.9811, 0.8102, 0.8192], ["O", 0.1656, 0.3719, 0.732], ["Si", 0.6183, 0.4369, 0.8422], ["N", 0.9735, 0.1094, 0.9446], ["O", 0.4153, 0.8623, 0.7304], ["O", 0.6201, 0.9786, 0.7408], ["Si", 0.1121, 0.8569, 0.4916], ["O", 0.0734, 0.2331, 0.7879], ["O", 0.0157, 0.9624, 0.751], ["O", 0.4122, 0.925, 0.5764], ["N", 0.6564, 0.1393, 0.8677], ["O", 0.3146, 0.0524, 0.7716], ["O", 0.5717, 0.522, 0.7308], ["O", 0.0456, 0.3424, 0.6528], ["N", 0.9837, 0.9362, 0.4693], ["Si", 0.1574, 0.4157, 0.926], ["Si", 0.7755, 0.229, 0.8512], ["Si", 0.4084, 0.7793, 0.5705], ["O", 0.4789, 0.77, 0.9507], ["O", 0.3892, 0.8565, 0.8266], ["Si", 0.5197, 0.6375, 0.5028], ["O", 0.7001, 0.2051, 0.7291], ["O", 0.671, 0.3791, 0.6743], ["N", 0.4688, 0.0534, 0.4996], ["O", 0.6068, 0.7388, 0.7547], ["N", 0.3849, 0.6424, 0.7789], ["O", 0.3378, 0.931, 0.9015], ["O", 0.8027, 0.5247, 0.9487], ["Si", 0.2826, 0.381, 0.4781], ["Si", 0.7145, 0.2388, 0.6809], ["Si", 0.4927, 0.1408, 0.6595], ["O", 0.2639, 0.7373, 0.5776], ["Si", 0.8938, 0.8182, 0.8615], ["Si", 0.3236, 0.0183, 0.6009], ["N", 0.2196, 0.1492, 0.97]]}, "definitions": "The barrier for holes is the channel's valence edge less the insulator's, and that for electrons is the insulator's conduction edge less the channel's. By our own rule, the glass's valence edge passes over one filled level for every 20 anions, which in oxides usually puts it 0.2 to 0.7 eV under the highest, and with nitrogen can put it further. Its conduction edge passes over up to as many empty levels that are spread over fewer than ten atoms.", "notes_on_the_results": {"why_null": "Most of this design's stacks have no gap, so charge can cross their interfaces and pin the line-up. The mean barriers are left null, as are those of each stack with no gap."}, "run_times": ["r²SCAN and HSE06 on the channel's crystal in our DFT code (8 atoms): 26 s on 16 vCPUs (Intel Xeon).", "melt, quench and vibrations of the glass with PET-MAD, 6 runs (121 atoms): 1,526 to 1,768 s each on 4 vCPUs (Intel Xeon).", "r²SCAN relaxation of the glass in our DFT code, 6 runs (121 atoms): 119 to 493 s each on 16 vCPUs (AMD EPYC, Intel Xeon).", "levels of the glass in our DFT code, once with HSE06 and twice with dielectric-dependent PBE0, 6 runs (121 atoms): 172 to 542 s each on 16 vCPUs (AMD EPYC, Intel Xeon).", "melt and quench of the insulator on the channel with PET-MAD, 10 runs (235 atoms): 713 to 1,430 s each on 16 vCPUs (AMD EPYC, Intel Xeon).", "r²SCAN relaxation of the stack in our DFT code, 10 runs (235 atoms): 119 to 239 s each on 16 vCPUs (AMD EPYC, Intel Xeon)."]}